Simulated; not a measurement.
{"formula": "SrAuZn2Ga", "space_group": "Imm2", "property": "Bader charges", "method": {"name": "r²SCAN, with Bader's analysis of the density", "program": "our DFT code", "known_error": "In our tests on over 100 crystals, our DFT code's and VASP's mean charges of an element differed by 0.01 e in the median, and by about 0.3 e at most, in perchlorates, where our DFT code's match a calculation with all the electrons."}, "notes": ["A Bader charge is not an oxidation state: in a salt it's usually smaller, and in an alloy it also counts how the atoms share the space.", "Our own script averages the atoms' charges, and gives any maximum of the density on a bond between two like atoms of a non-metal or metalloid to those atoms.", "Electrons between the atoms, as in an electride, count as an atom's unless the density has a maximum there.", "The values leave out spin–orbit coupling."], "structure": {"cell": {"a": 4.479, "b": 4.497, "c": 10.325}, "sites": [["Sr", "2a", 0, 0, 0], ["Au", "2b", 0, 0.5, 0.2522], ["Zn", "2a", 0, 0, 0.6231], ["Zn", "2b", 0, 0.5, 0.7494], ["Ga", "2a", 0, 0, 0.376]], "relaxed_in": "r²SCAN", "starting_structure": "a calculated one from the Alexandria database"}, "values": {"mean_charges_e": {"Sr": 1.42, "Au": -1.02, "Zn": -0.12, "Ga": -0.16}, "mean_basin_volumes_Å3": {"Sr": 19.1, "Au": 26.8, "Zn": 18.8, "Ga": 20.5}}, "ground_state": {"method": "r²SCAN", "program": "our DFT code", "energy_above_hull_meV_per_atom": 56, "magnetic_order": "none"}, "run_times": {"this_property": ["Our DFT code, r²SCAN single point with Bader charges (5 atoms, 864 k-points): 21 s on 4 vCPUs (AMD EPYC)."]}}